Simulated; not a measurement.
{"material": "Pm-3m ScPt(110) on Pm-3m TbHg(110)", "family": "joints between two conductors", "design": {"substrate": "TbHg", "film": "ScPt", "fit": 1}, "method": "One abrupt interface between two stoichiometric slabs in vacuum, at 0 K, with the film strained to the substrate. Each crystal was relaxed beforehand in r²SCAN+rVV10 in VASP. The learned potential PET-MAD ranked its faces and endings, and with D3 chose the arrangement, and but for a ferromagnet set the film's thinning and inner displacements and each slab's far face, which DFT holds as they are. r²SCAN+rVV10 in our DFT code (PAW, 480 eV, dipole correction) relaxed up to 6 Å on each side of the interface, and the same atoms of each slab alone, for up to three pairs of endings. The values are those of the pair with the highest work of separation less what its two cuts cost in the potential.", "check_against_measurements": {"summary": "The works were compared with published values for 30 pairs. The 6 pairs of solid elements, whose values rest on estimated surface energies, were 0.27 J/m² off (root mean square), but the 24 of a metal on a carbide, nitride or boride, mostly measured as liquid drops and then raised by 28% (the median by which the solid metals' calculated surface energies exceed their liquids' measured surface tensions), were 1.3 J/m² too high on average, and their differences hardly beat predicting none (1.15 against 1.26 J/m²). The work functions of 41 faces, nearly all of elements, were 0.31 eV off, and 0.11 eV too low on average. Works between other compounds, and the distance, are unchecked. About a fifth of the library was added after this comparison: most of its magnets, ordered alloys and semimetals, every crystal of over 24 atoms, and those with Pr, Nd or a noble gas.", "properties": {"work of separation": {"bar": "missed, with an error in a change of 1.18 J/m², against a bar of 0.45 and 1.44 for predicting no change", "least_change_taken_as_resolved": "1.45 J/m²"}, "contact potential": {"bar": "missed, with an error in a change of 0.41 eV, against a bar of 0.30 and 0.82 for predicting no change", "least_change_taken_as_resolved": "0.45 eV"}}}, "known_limit": "Where our DFT code holds a lanthanide's 4f shell in the core, it uses pslibrary's PAW files with an added f projector. That projector was set by agreement with VASP, so a repeat in VASP isn't wholly independent.", "warnings": ["The 4f electrons of Tb are held in the core, as for a trivalent atom.", "Nothing tests whether the two crystals would react, or whether this interface could be grown. Other faces, endings or oxygen contents can give very different values."], "substrate": {"formula": "TbHg", "space_group": "Pm-3m", "lattice_lengths_A": [3.695, 3.695, 3.695], "face": "(110)", "cells_in_the_ending": 1, "outer_planes_before_relaxing": "TbHg, TbHg at 2.6 Å", "bare_work_function_eV": 3.73}, "film": {"formula": "ScPt", "space_group": "Pm-3m", "lattice_lengths_A": [3.282, 3.282, 3.282], "face": "(110)", "cells_in_the_ending": 1, "outer_planes_before_relaxing": "ScPt, ScPt at 2.3 Å", "bare_work_function_eV": 3.73}, "fit": "4 cells of ScPt(110) on 3 of TbHg(110), with [001] along [1-11], in 57.9 Å² and 70 atoms; the film is strained by −2.5% and −2.5% in the plane and +2.7% along its normal", "values": {"work_of_separation_J_per_m2": 2.17, "shortest_distance_across_A": 2.96, "contact_potential_eV": -0.0}, "standard_errors": {}, "definitions": {"work_of_separation_J_per_m2": "The energy to part the interface into two relaxed slabs, with the film still strained.", "shortest_distance_across_A": "The shortest distance between an atom of the substrate and one of the film.", "contact_potential_eV": "The film's work function less the substrate's, on the bare faces that join."}, "search": ["the learned potential PET-MAD, with D3's dispersion, relaxed 32 placings, and has a work of separation of 2.33 J/m² for this one", "TbHg ends, before relaxing and in one cell of its face, in TbHg, TbHg at 2.6 Å", "ScPt ends, before relaxing and in one cell of its face, in ScPt, ScPt at 2.3 Å", "the potential has no spin, and was given Y in place of Tb"], "other_endings": [], "bonding": "shortest distance across 2.96 Å (Pt–Tb, the film's atom first); contacts within 1.17 times their covalent radii and 0.7 Å of both atoms' shortest: Pt–Tb 6.9 per nm² at 2.96–3.03 Å, Sc–Hg 10.4 per nm² at 2.98–3.20 Å, Pt–Hg 6.9 per nm² at 3.10–3.12 Å, Sc–Tb 10.4 per nm² at 3.21–3.42 Å", "structure": {"cell_A": [[3.695, 5.225, 0.0], [-7.389, 5.225, 0.0], [0.0, 0.0, 35.84]], "symbols": "Tb Hg Tb Hg Tb Hg Tb Hg Tb Hg Tb Hg Tb Hg Tb Hg Tb Hg Tb Hg Tb Hg Tb Hg Tb Hg Tb Hg Tb Hg Sc Pt Sc Pt Sc Pt Sc Pt Sc Pt Sc Pt Sc Pt Sc Pt Sc Pt Sc Pt Sc Pt Sc Pt Sc Pt Sc Pt Sc Pt Sc Pt Sc Pt Sc Pt Sc Pt Sc Pt", "substrate_atoms": 30, "positions_from_the_learned_potential_A": [[-3.7, 5.21, 6.69], [-1.85, 7.83, 6.66], [-3.69, 7.83, 9.29], [-1.85, 5.22, 9.27], [-3.69, 5.22, 11.9], [-1.85, 7.84, 11.9], [-3.67, 7.86, 14.58], [-1.91, 5.24, 14.47], [-3.69, 5.24, 17.28], [-1.85, 7.86, 17.29], [-3.7, 10.44, 6.69], [-5.55, 7.83, 6.66], [0.0, 2.6, 9.29], [-5.54, 5.22, 9.27], [0.0, 0.0, 11.9], [1.85, 2.61, 11.9], [0.0, 2.62, 14.43], [-5.49, 5.23, 14.47], [0.02, 0.34, 17.01], [-5.28, 7.99, 17.16], [-0.0, 5.21, 6.69], [-1.85, 2.6, 6.66], [0.0, 7.83, 9.29], [1.84, 5.22, 9.27], [-0.0, 5.22, 11.9], [-1.85, 2.61, 11.9], [-0.03, 7.82, 14.58], [1.85, 5.23, 14.47], [-0.02, 4.92, 17.01], [-2.1, 2.5, 17.16], [-1.84, 3.94, 29.18], [0.93, 3.93, 28.88], [0.01, 2.63, 26.74], [-0.91, 5.24, 26.8], [-1.84, 3.94, 24.4], [0.93, 3.94, 24.4], [0.01, 2.63, 22.04], [-0.89, 5.26, 22.02], [-1.74, 3.89, 19.73], [0.95, 4.06, 19.75], [-5.53, 6.55, 29.18], [-2.76, 6.55, 28.88], [-3.68, 5.24, 26.74], [-4.61, 7.85, 26.8], [-5.53, 6.55, 24.4], [-2.76, 6.55, 24.4], [-3.69, 5.24, 22.12], [-4.6, 7.87, 22.01], [-5.63, 6.6, 19.73], [-2.77, 6.4, 19.84], [0.01, 6.55, 29.18], [-0.91, 1.32, 28.88], [1.86, 5.24, 26.74], [-2.76, 2.63, 26.8], [0.01, 6.55, 24.4], [-0.91, 1.32, 24.4], [1.86, 5.24, 22.04], [-2.77, 2.62, 22.01], [-0.06, 6.71, 19.65], [-0.94, 1.2, 19.75], [-3.68, 9.16, 29.18], [-4.61, 3.93, 28.88], [-1.83, 7.85, 26.74], [-6.45, 5.24, 26.8], [-3.68, 9.16, 24.4], [-4.61, 3.94, 24.4], [-1.84, 7.85, 22.08], [-6.48, 5.23, 22.04], [-3.62, 9.0, 19.65], [-4.6, 4.08, 19.85]], "relaxed_positions_A": [[-3.7, 5.21, 6.69], [-1.85, 7.83, 6.66], [-3.69, 7.83, 9.29], [-1.85, 5.22, 9.27], [-3.69, 5.22, 11.9], [-1.85, 7.84, 11.9], [-3.66, 7.87, 14.58], [-1.93, 5.24, 14.45], [-3.69, 5.23, 17.26], [-1.85, 7.85, 17.24], [-3.7, 10.44, 6.69], [-5.55, 7.83, 6.66], [0.0, 2.6, 9.29], [-5.54, 5.22, 9.27], [0.0, 0.0, 11.9], [1.85, 2.61, 11.9], [0.0, 2.62, 14.37], [-5.46, 5.23, 14.45], [0.04, 0.37, 16.99], [-5.27, 8.0, 17.14], [-0.0, 5.21, 6.69], [-1.85, 2.6, 6.66], [0.0, 7.83, 9.29], [1.84, 5.22, 9.27], [0.0, 5.22, 11.9], [-1.85, 2.61, 11.9], [-0.04, 7.81, 14.58], [1.85, 5.23, 14.48], [-0.04, 4.88, 16.98], [-2.12, 2.47, 17.14], [-1.84, 3.93, 29.2], [0.93, 3.93, 28.9], [0.01, 2.62, 26.75], [-0.91, 5.23, 26.82], [-1.84, 3.93, 24.42], [0.93, 3.93, 24.42], [0.01, 2.63, 22.06], [-0.88, 5.26, 22.03], [-1.76, 3.89, 19.73], [0.93, 4.04, 19.73], [-5.53, 6.54, 29.2], [-2.76, 6.54, 28.9], [-3.68, 5.23, 26.75], [-4.61, 7.85, 26.82], [-5.53, 6.54, 24.42], [-2.76, 6.54, 24.42], [-3.69, 5.24, 22.1], [-4.61, 7.87, 21.98], [-5.62, 6.59, 19.73], [-2.74, 6.39, 19.82], [0.01, 6.54, 29.2], [-0.91, 1.32, 28.9], [1.86, 5.23, 26.75], [-2.76, 2.62, 26.82], [0.01, 6.54, 24.42], [-0.91, 1.32, 24.42], [1.86, 5.24, 22.03], [-2.77, 2.6, 21.99], [-0.05, 6.7, 19.62], [-0.92, 1.21, 19.73], [-3.68, 9.16, 29.2], [-4.61, 3.93, 28.9], [-1.84, 7.85, 26.75], [-6.45, 5.23, 26.82], [-3.68, 9.15, 24.42], [-4.61, 3.93, 24.42], [-1.84, 7.85, 22.07], [-6.49, 5.22, 22.04], [-3.63, 9.0, 19.63], [-4.63, 4.08, 19.83]], "largest_force_eV_per_A": 0.026}, "run_times": ["structure search with the learned potential PET-MAD and D3 (70 atoms): 88 s on 16 vCPUs (AMD EPYC).", "r²SCAN+rVV10 relaxation of a slab in our DFT code, 3 runs (30 to 70 atoms): 42 to 339 s each on 16 vCPUs (AMD EPYC, Intel Xeon).", "r²SCAN+rVV10 single point of a slab in our DFT code, 3 runs (30 to 70 atoms): 27 to 147 s each on 16 vCPUs (AMD EPYC, Intel Xeon)."]}